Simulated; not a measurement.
{"formula": "MgHg2Se3", "space_group": "Imm2", "property": "point defect", "of": {"defect": "F on Se's site", "site": ["Se", "2b", 0, 0.5, 0.2712]}, "method": {"name": "HSE06 supercell at one k-point, with the atoms held where r²SCAN+rVV10 left them after a search in PBEsol, and corrected for its size", "program": "VASP 6.6.1, with our DFT code for the band gap and the permittivities, and pydefect 0.10.1 for the correction"}, "notes": ["Charges from +1 to −1 were calculated, in a supercell of 48 atoms whose images lie 10.5 Å apart. There, at one mean-value k-point, away from Γ, VASP relaxed ten defect structures with PBEsol, and then, with r²SCAN+rVV10, the best at each charge that the defect held. A relaxation stops, often at its first step in the second functional, once it is predicted to gain under 4 meV more in the first or 8 meV in the second, and that gain is counted. One that runs out of steps may have up to 50 meV left. The size correction (after Kumagai and Oba) uses a static permittivity of 14.3 to 16.9 by axis, from our DFT code's perturbation theory with r²SCAN. That functional gives this crystal a direct gap of only 0.53 eV, so the permittivity is a rough one, from a coarse k-mesh that avoids the points of high symmetry. Of two sites it is on the one that is lowest at a charge of +1, by 0.71 eV in PBEsol. Its other charges were started only there, and on another site its levels may differ.", "Only the nearest neighbours are listed, so longer bonds may be left out.", "A shallow level's depth isn't the hybrid's own, since the model takes its mass and permittivity from the study in r²SCAN."], "caution": "Some of these results are doubtful; see the notes after them.", "values": {"host_band_gap_eV": 0.97, "stable_charges": [1, 0], "transition_levels": [{"charges": "+1/0", "above_valence_band_eV": 0.97, "below_conduction_band_eV": 0.0, "kind": "shallow donor"}]}, "structure": {"cell": {"a": 4.314, "b": 12.865, "c": 6.041}, "sites": [["Mg", "2a", 0, 0, 0], ["Hg", "4d", 0, 0.3343, 0.0058], ["Se", "2b", 0, 0.5, 0.2712], ["Se", "4d", 0, 0.1619, 0.2479]], "relaxed_in": "r²SCAN+rVV10", "starting_structure": "a calculated one from the Alexandria database"}, "ground_state": {"method": "r²SCAN+rVV10", "program": "our DFT code", "energy_above_hull_meV_per_atom": 36, "magnetic_order": "none"}, "notes_on_the_results": {"notes": ["VASP then ran HSE06 on three of the defect's structures and on the perfect cell, with the atoms held. Those are the states that were stable in r²SCAN or might become so, and the hybrid hasn't tested any other charge. The valence-band top is the perfect cell's highest level, moved by r²SCAN's step from its k-point to the true top, and the gap of 1.0 eV is HSE06's by our DFT code. These values leave out spin–orbit coupling, which narrows the ground state's gap by 0.08 eV.", "As the Fermi level rises through the gap, the defect's charge goes from +1 to 0. (+1/0) is shallow: no deeper state of its electron was found, and a hydrogen-like model with a calculated band mass of 0.091 free-electron masses binds it by under 0.01 eV. No negative state was found to be stable in the gap (though the crossing (+1/−1) lies only 0.44 eV inside the conduction band).", "Counting from the valence-band top, the study from r²SCAN+rVV10's energies, in the same gap, has (+1/0) shallow, under 0.01 eV from the conduction-band bottom by a hydrogen-like model.", "At a charge of +1, it has 2 Mg at 1.91 Å, where Se had 2 Mg at 2.56 Å and 2 Hg at 2.67 Å (of which 2 Hg are now 3.90 to 3.96 Å away), and lies 0.8 Å off the site, and 2 Hg atoms have moved 0.7 Å away from the defect's site.", "In HSE06 some of the charge is in a band at a charge of 0, so that state is left out.", "These further numbers aren't settled. A state at a charge of 0 isn't counted, since some of the charge is in a band. If it is counted, then by HSE06's own states, at +1, 0 and −1, (+1/0) lies 0.97 eV inside the conduction band. The energy of so spread an electron depends on the cell. At its one k-point, the perfect crystal's lowest empty level lies 1.21 eV above the conduction-band bottom, and the electron gains up to 0.10 eV by exchange with itself.", "The remaining notes are on the crystal's structure and ground state.", "In r²SCAN+rVV10, a gap as narrow as this crystal's is often half the real one, or less."], "on_the_method": {"known_error": "Twenty donors' levels were 0.13 eV from measured ones on average, but the eight deeper than 0.1 eV were 0.3 off and the worst 1.2."}}, "run_times": {"this_property": ["Our DFT code, r²SCAN single point, 2 runs (6 atoms): 7 s (72 k-points) and 12 s (240 k-points) on 4 vCPUs (Intel Xeon 6975P-C).", "Our DFT code, r²SCAN single point with band energies, 2 runs (6 atoms, 135 k-points): 13 s (bands at 4 k-points) and 34 s (bands at 136 k-points) on 4 vCPUs.", "Our DFT code, HSE06 single point (6 atoms, 135 k-points): 59 s on 16 vCPUs (AMD EPYC).", "Our DFT code, r²SCAN single point with band energies (6 atoms, 135 k-points, bands at 4 k-points): 7 s on 4 vCPUs (AMD EPYC).", "Our DFT code, r²SCAN DFPT permittivity and Born charges with their ground state (6 atoms, 48 k-points): 3.3 min on 4 vCPUs (Intel Xeon 6975P-C).", "Our DFT code, r²SCAN DFPT Γ-point phonons with their ground state (6 atoms, 48 k-points): 7.2 min on 4 vCPUs (AMD EPYC).", "pydefect, finite-size charge corrections, 13 runs: 2 to 3 s each on 4 vCPUs (AMD EPYC), summing to 27 s.", "Its runs, timed or not, include those on the perfect crystal, and the semilocal search for the defect's structures."]}}